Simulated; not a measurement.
{"formula": "BP3N6", "space_group": "P2_1/c", "property": "orbital make-up of the electronic states", "method": {"name": "r²SCAN, with Löwdin's projections of the states", "program": "our DFT code", "known_error": "In our tests on 61 crystals, our DFT code and VASP agreed within 0.05 eV on a centre and 1 point on a share nine times in ten, but another choice of orbitals often changes a share by 10 to 60% of itself, and typically moves a centre by 0.1 eV, or by 0.3 for an early metal's d and 0.7 for a metal's p."}, "notes": ["Our DFT code projects the states on free atoms' orbitals, made orthogonal by Löwdin's method, and our own script averages over energy, so counts and shares are approximate.", "A shell's centre is the mean energy of the middle 80% of its filled states, over all its element's atoms, and its marks are the means around their 10% and 90% points. Its count includes its share of the bonds, so a formally empty shell has one too.", "What a shell has below the lowest energy that is counted, as in the 2s bands of N, O and F, is left out, so its count can be short.", "Energies are from the valence-band top, and states are counted down to −12 eV. A shell may have gaps between its marks, so its centre is a mean and needn't be a level. Weight in a distant band can pull a mark far out, and the centre too.", "The shares of the highest filled and the lowest empty state are means over any states that are degenerate with them. Those within 0.3 eV can differ, since a flatter band nearby can outweigh that state.", "The remaining notes are on the crystal's structure and ground state.", "The gap in r²SCAN is typically 20 to 30% too narrow, by our tests."], "caution": "Some of these results are doubtful; see the notes after them.", "structure": {"cell": {"a": 5.045, "b": 4.551, "c": 17.39, "beta": 106.4}, "sites": [["B", "4e", 0.2147, 0.0911, 0.3766], ["P", "4e", 0.0441, 0.0947, 0.2058], ["P", "4e", 0.2157, 0.6133, 0.036], ["P", "4e", 0.4602, 0.0888, 0.1181], ["N", "4e", 0.0548, 0.5543, 0.7946], ["N", "4e", 0.0757, 0.0154, 0.443], ["N", "4e", 0.2255, 0.068, 0.8578], ["N", "4e", 0.2878, 0.5559, 0.5372], ["N", "4e", 0.3298, 0.0498, 0.1902], ["N", "4e", 0.4909, 0.0566, 0.5947]], "relaxed_in": "r²SCAN", "starting_structure": "a calculated one from the Open Quantum Materials Database"}, "values": {"filled_shells": {"B 2p": {"electrons_per_atom": 1.4, "centre_eV": -6.49, "lower_mark_eV": -9.6, "upper_mark_eV": -4.0}, "P 3p": {"electrons_per_atom": 1.5, "centre_eV": -6.95, "lower_mark_eV": -9.9, "upper_mark_eV": -3.1}, "N 2p": {"electrons_per_atom": 4.3, "centre_eV": -4.3, "lower_mark_eV": -9.3, "upper_mark_eV": -0.9}}, "shares_within_0.3_eV_of_the_valence_band_top_percent": {"N 2p": 93, "P 3p": 2, "the rest": 5}, "shares_within_0.3_eV_of_the_conduction_band_bottom_percent": {"P 3p": 44, "N 2p": 13, "B 2p": 5, "the rest": 39}, "shares_of_the_highest_filled_state_percent": {"N 2p": 93, "P 3p": 2, "the rest": 5}, "shares_of_the_lowest_empty_state_percent": {"P 3p": 40, "N 2p": 11, "B 2p": 6, "the rest": 43}}, "ground_state": {"method": "r²SCAN", "program": "our DFT code", "energy_above_hull_meV_per_atom": 11, "magnetic_order": "none"}, "notes_on_the_results": {"notes": ["The rest of the states lies in shells that aren't named, such as most elements' outer s, or in no orbital, as between the atoms. At the lowest empty state it is so large that the named shells are a poor description."]}, "run_times": {"this_property": ["Our DFT code, r²SCAN single point with density of states (40 atoms, 90 k-points, 528-point k-mesh for the density of states): 76 s on 16 vCPUs (AMD EPYC)."]}}